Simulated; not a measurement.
{"property": "adsorption energy", "adsorbate": "F", "adsorbate_name": "fluorine atom", "adsorbate_formula": "F", "surface": "bare α-Al₂O₃(0001)", "series": ["Adsorption of single atoms on bare α-Al₂O₃(0001), changing the element", "Adsorption of the radicals CH3, NH2, OH and F on bare α-Al₂O₃(0001), changing the element", "Adsorption of F on bare oxides, changing the oxide", "Adsorption of F on bare Al₂O₃, changing its form and face", "Adsorption of F on α-Al₂O₃(0001), changing how the surface is ended"], "definition": "The energy of the slab with one adsorbate, less those of the relaxed clean slab and the free adsorbate, so that a negative one means binding. It has no zero-point, thermal or spin–orbit term.", "method": "Plane-wave PAW DFT, with a dipole correction and Gaussian smearing of 0.01 eV, extrapolated to none. r²SCAN+rVV10 relaxed the slabs at a cutoff of 570 eV with the Γ point. rev-vdW-DF2, RPBE-D3 and HSE06-D3 are self-consistent single points on those structures, at 510 eV. D3 is the dftd3 library's, with zero damping for RPBE and Becke–Johnson damping for HSE06. The free adsorbate is in a box, at Γ. The DFT code's cutoffs are the middle of a smooth edge, and its single points have its search for lower electronic states. Its runs with the adsorbate are spin-polarised, with the total moment held. This state may have a partly filled band, so it and the clean slab also had single points with a Γ-centred 3×3 mesh. Those move its energy in r²SCAN+rVV10 only by 0.00 eV, and the first mesh's values are kept.", "slab": "The slab was cut from the bulk crystal, with 4 Al–O₃–Al layers, of which the lowest is held. Its back is bare and relaxed. Its cell has 56 Al and 84 O, and one adsorbate on one side, which is 0.73 per nm².", "search": "The learned potential PET-MAD with D3 proposed poses from 64 starts and 8 further moves. DFT took a few steps in 1 trial, and went on to relax 1. The search didn't look for reactions with the surface or for sites beneath it, which may lie lower. Starts were put in contact, so a barrier may lie between the gas and a structure here.", "known_errors": "Against 25 measured energies of small molecules on bare MgO, TiO₂ and ZnO, r²SCAN+rVV10 passed our check. It missed them by 0.12 eV on average (20% of their mean), always binding too strongly, and changes between like cases by 0.08 eV (23%). The other methods' errors in the energies were 9% in rev-vdW-DF2, 17% in RPBE-D3, 24% in HSE06-D3 and 19% in ωB97M-V. None of those adsorbates had F, so this case counts as unchecked. In 76 adsorptions of molecules on silicon and, less often, its oxide and nitride, mostly weak ones, the mean differences from our values corrected to CCSD(T) were 8% (0.05 eV) for r²SCAN+rVV10, 10% for rev-vdW-DF2, 12% for ωB97M-V, 15% for RPBE-D3 and 17% for HSE06-D3. In 70 random cases, two searches that were at least as thorough as this one differed by over 0.05 eV in five (by up to 1.2 eV, or about 50%), and in a sixth only one of them found a minimum with the molecule whole. So a lower structure is missed in a few per cent or more. In 25 cases, 1.3 to 2 times the area moved the energy by 0.02 eV on average (1%), and 0.19 at most. In 27 cases on nine crystalline faces, a slab half as thick again moved it by 0.01 eV on average (1%) and 0.08 at most, but on rutile TiO₂(110) the thickness moved it by up to 0.3 eV (12%).", "doubts": ["Some of these results are doubtful; see the notes after them."], "adsorption_energy_eV": {"r²SCAN+rVV10": -3.41, "rev-vdW-DF2": -3.84, "RPBE-D3": -3.61, "HSE06-D3": -2.61}, "the_same_from_half_of_F2_eV": {"r²SCAN+rVV10": -2.55, "rev-vdW-DF2": -2.66, "RPBE-D3": -2.63, "HSE06-D3": -1.84}, "in_r²SCAN+rVV10": {"geometry": {"about": "A bond here is a distance within 0.4 Å of the sum of two covalent radii, or 0.3 Å with H.", "binding": "It is bonded to 1 Al of the surface.", "bonds_to_the_surface": {"adsorbate F to surface Al (which had bonds to 3 O)": {"ang": [1.66], "bond_index_ICOBI": [0.65]}}, "height_of_its_lowest_F_over_the_outermost_Al_and_O_ang": 2.28, "largest_move_in_the_slab_but_for_H_ang": {"Al": 0.54}, "shortest_distance_to_its_periodic_images_ang": 12.58}, "parts_of_the_energy_eV": {"straining_the_slab": 1.19, "joining_the_two_in_those_shapes": -4.6}, "rVV10's_term_within_the_whole_eV": -0.03, "bader_charges_e": {"net_on_the_adsorbate's_atoms": -0.88, "at_its_closest_bonds_before_and_after": {"surface Al (which had bonds to 3 O)": [2.55, 2.6]}}, "shift_of_the_vacuum_level_on_adsorption_eV": 0.6, "moments_muB": {"free_adsorbate": 1.0, "clean_slab": 0.0, "slab_with_the_adsorbate": 1.0, "of_which_on_the_adsorbate_by_hirshfeld": 0.01, "largest_on_an_atom_of_the_slab": {"O": 0.21}}, "vibrations": {"about": "Harmonic and unscaled. The slab is fixed but for atoms bonded to the adsorbate (unless 6.5 or more times as heavy as their partner), so some modes are partly the slab's. The zero-point change is with all of it fixed. The adsorbed list has only modes with over 12% of their kinetic energy on the adsorbate. Modes against the surface are rough, and those under 100 cm⁻¹ aren't listed.", "adsorbed_per_cm": [837], "change_of_zero_point_energy_on_adsorption_eV": 0.06}, "structure": {"about": "In Å, from the slab's nearest atom, with z along the outward normal.", "cell_ang": [[12.576, 0.0, 0.0], [-6.288, 10.891, 0.0], [0.0, 0.0, 24.0]], "adsorbate": ["F -0.01 0.01 1.66"], "nearest_atoms_of_the_slab": ["Al 0.00 0.00 0.00", "O -0.27 1.58 -0.75", "O -1.24 -1.02 -0.74", "O 1.50 -0.56 -0.74", "O -2.92 0.97 -0.69", "O 2.29 2.05 -0.69", "O 0.62 -3.00 -0.69", "Al -1.80 2.07 -1.56", "Al 2.68 0.53 -1.55", "Al -0.89 -2.58 -1.55"]}}, "orbital_levels_from_the_vacuum_eV": {"about": "A thin slab's edges differ from a thick crystal's, and may be those of either face. An empty level within 1.2 eV of the vacuum is left out.", "r²SCAN+rVV10": {"clean_slab_over_the_whole_zone": {"highest_filled": -6.63, "lowest_empty": -1.29}, "free_adsorbate": {"highest_filled": -10.74, "lowest_empty": -8.07}, "with_the_adsorbate_on_the_mesh": {"highest_filled": -6.97, "lowest_empty": -6.97, "shares_of_those_on_the_adsorbate": [0.01, 0.01]}}, "HSE06": {"clean_slab_over_the_whole_zone": {"highest_filled": -7.37}, "free_adsorbate": {"highest_filled": -12.13, "lowest_empty": -7.11}, "with_the_adsorbate_on_the_mesh": {"highest_filled": -7.53, "lowest_empty": -7.14, "shares_of_those_on_the_adsorbate": [0.01, 0.01]}}}, "notes_on_the_results": {"doubts": ["With the adsorbate the slab has little or no gap in r²SCAN+rVV10, so the energy may depend more than usual on the cell, the mesh and the functional."]}, "runs_below": "They are those on the slab with its adsorbate, and any that ran out of memory. The references' had like inputs, and are left out with their warnings. The first steps were stopped after six on purpose, which the DFT code can call a failure.", "run_times": ["search for poses with the learned potential PET-MAD-S 1.6.0 and D3 (141 atoms): 484 s on 16 vCPUs (AMD EPYC).", "r²SCAN+rVV10 first steps from several poses in the DFT code (141 atoms): 213 s on 8 vCPUs (AMD EPYC).", "r²SCAN+rVV10 forces at displaced structures, for vibrations, in the DFT code (141 atoms): 839 s on 8 vCPUs (AMD EPYC).", "r²SCAN+rVV10 single point (141 atoms): 390 s on 8 vCPUs (AMD EPYC).", "rev-vdW-DF2 and RPBE single points (141 atoms): 223 s on 8 vCPUs (AMD EPYC).", "HSE06 single point (141 atoms): 32 s on one H200.", "r²SCAN+rVV10 single point (141 atoms): 615 s on 16 vCPUs (Intel Xeon)."]}